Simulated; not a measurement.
{"formula": "AgCoF3", "space_group": "P-1", "property": "relaxed structure and formation energy", "method": {"name": "r²SCAN+U (U = 2.3 eV on Co)", "program": "dft", "known_error": "On oxides and halides with a U in our tests, it missed measured formation enthalpies by 0.03 eV per atom and volumes by 1% on average. Its competing phases and elements may have used any of our builds. Put on one zero, their energies agreed within 0.13 meV per atom in nine of ten, but about one magnetic run in fifty ended in another state."}, "notes": ["A learned potential took the relaxation's first steps, and DFT finished it. No distortion of lower symmetry was looked for, except any that an order of spins or orbitals brings, so the crystal may be unstable against one.", "The hull is built from a list of measured and predicted phases of these elements, in the same method. Most of those were relaxed by a learned potential and then loosely by DFT, which in a few left the potential's cell as it was.", "The energies of the metals with a U, and of O₂, F₂ and Cl₂, each have a shift that is fitted to measured formation enthalpies.", "In our tests on fluorides of Cr and Co, the method favoured the metal's higher valence by about 0.2 eV per metal atom, which bears on the energy above the hull.", "A label such as F1 counts that element's sites, in the structure's order.", "The crystal's structure is within 0.1 Å of space group R-3.", "The formation energy is relative to fcc Ag, Co's fitted energy and F₂'s fitted energy.", "In our tests on five chlorides and bromides, the gap in r²SCAN with a U was up to 1.5 eV too narrow. We have tested no fluoride, whose gap may be several eV too narrow.", "r²SCAN+U can choose the wrong magnetic order, or give one to a crystal that really has none.", "With a U, an order of the d orbitals can distort a crystal far more than it really does."], "caution": "Some of these results are doubtful; see the notes after them.", "values": {"formation_energy_eV_per_atom": -1.849, "energy_above_hull_meV_per_atom": 40, "band_gap_eV": 1.73, "gap_is_direct": false, "least_direct_gap_eV": 1.95, "density_g_per_cm3": 5.35, "volume_Å3_per_atom": 13.89, "magnetic_order": "ferromagnetic", "kind_of_order_is_decided_in_this_method": false, "net_moment_μB_per_formula_unit": 3.0, "dimensions_of_bonding": 3, "is_polar": false, "nearest_neighbours_Å": {"Co–F": 2.03, "Ag–F": 2.39}, "neighbours": {"Ag": "6 F at 2.39 to 2.58 Å, 3 Ag (1 at 3.17, 1 at 3.20 and 1 at 3.23 Å) and 1 Co at 3.20 Å [AgF₆ octahedron, angles 67 to 101°]", "Co": "6 F (1 at 2.03, 2 at 2.04 and 3 at 2.06 Å) [CoF₆ octahedron, angles 81 to 100°]", "F1": "2 Co at 2.04 and 2.06 Å (99° apart) and 2 Ag at 2.39 and 2.57 Å", "F2": "2 Co at 2.04 and 2.06 Å (99° apart) and 2 Ag at 2.39 and 2.58 Å", "F3": "2 Co at 2.03 and 2.06 Å (99° apart) and 2 Ag at 2.40 and 2.55 Å"}, "shortest_distances_of_other_pairs_Å": {"Co–Co": 3.11}, "lowest_mixture_of_other_formulas": [{"formula": "CoF2", "space_group": "P4_2/mnm", "share_of_atoms": 0.6, "formation_energy_eV_per_atom": -2.363, "structure_is_from": "the Materials Project"}, {"formula": "AgF", "space_group": "P6_3/mmc", "share_of_atoms": 0.4, "formation_energy_eV_per_atom": -1.169, "structure_is_from": "our own calculations"}], "energy_above_that_mixture_meV_per_atom": 36}, "structure": {"cell": {"a": 5.379, "b": 5.397, "c": 6.305, "alpha": 65.3, "beta": 65.14, "gamma": 60.15}, "sites": [["Ag", "2i", 0.1412, 0.1459, 0.0667], ["Co", "2i", 0.338, 0.337, 0.4862], ["F", "2i", 0.0608, 0.6977, 0.2939], ["F", "2i", 0.3084, 0.5432, 0.7109], ["F", "2i", 0.4595, 0.0609, 0.2875]], "relaxed_in": "r²SCAN+U (U = 2.3 eV on Co)", "before_relaxation": {"source": "a calculated one from the Alexandria database", "space_group": "R-3", "cell": {"a": 5.476, "c": 16.813}, "sites": [["Ag", "6c", 0, 0, 0.1436], ["Co", "6c", 0, 0, 0.338], ["F", "18f", 0.0087, 0.3849, 0.931]]}}, "notes_on_the_results": {"notes": ["Another state ties with parallel spins, which are shown by convention.", "The crystal's relaxation began in space group R-3 with 10 atoms in the primitive cell, and didn't keep that symmetry.", "Through its 6 F, Ag shares a face with 1 Co, edges with 3 Ag, and corners with 9 Co. Through its 6 F, Co shares a face with 1 Ag, edges with 3 Co, and corners with 9 Ag.", "The crystal lies 40 meV per atom above another structure of this formula, one from our own calculations in space group C2/c. That structure has a formation energy of −1.889 eV per atom and 12.5 Å³ per atom, and is listed with 10 atoms in its primitive cell. On its own mesh of k-points, that structure's gap is 2.0 eV in r²SCAN+U (a full calculation may find another magnetic order, and a gap that differs by about 1 eV).", "The AgF in the mixture lies 20 meV per atom below a measured form, which is in space group Fm-3m (COD 9008598).", "The magnetic order is undecided, since the lowest states are too close to rank with confidence.", "The gap depends on the order: in r²SCAN+U and on the same k-points, another state, with opposed spins and no net moment, has a gap that is 0.12 eV wider.", "Occupations of the d shells' natural orbitals, out of 1 for each spin, with U = 2.3 eV on Co: Co, majority 1.00 × 5 and minority 1.00 × 2, 0.09 × 2, 0.03.", "The electrons with a U may settle in several states, and this is the lowest that a search found in this cell. The orbitals with a U have less symmetry than the starting structure, and the atoms were free to follow.", "The band gap runs from the top of the valence bands at a point near k = (0.26, 0.09, 0.49) in the minority spin to the bottom of the conduction bands at Γ in the other. The least direct gap within one spin lies at Γ. Here k is in the reciprocal axes of the conventional cell."]}, "run_times": {"relaxation_and_ground_state": ["The learned potential PET-OMat, first guess at the structure, which DFT may not use (10 atoms): 9 s on 4 vCPUs (AMD EPYC).", "r²SCAN+U single point (10 atoms, 81 k-points, spin-polarised): 19 s on 4 vCPUs (AMD EPYC).", "r²SCAN+U search for the lowest filling of the orbitals, 3 runs (10 atoms, spin-polarised, light settings): from 44 s (3×3×3 k-mesh) to 2.9 min (25 k-points) on 4 vCPUs (AMD EPYC), summing to 6.2 min.", "r²SCAN+U single point, 17 runs (10 atoms): from 17 s (48 k-points, spin-polarised, light settings) to 63 s (81 k-points, spin-polarised) on 4 vCPUs (AMD EPYC), summing to 9.3 min.", "r²SCAN+U single point, 15 runs (spin-polarised, light settings): from 11 s (20 atoms, 40 k-points) to 51 s (40 atoms, 25 k-points) on 16 vCPUs (AMD EPYC), summing to 4.9 min.", "r²SCAN+U relaxation, 5 runs (spin-polarised): from 18 s (10 atoms, 80 k-points, 3 steps) to 50 s (20 atoms, 147 k-points, 2 steps) on 16 vCPUs (AMD EPYC), summing to 2.7 min.", "r²SCAN+U single point with band energies, 3 runs (10 atoms, 294 k-points, spin-polarised): from 28 s (bands at 15 k-points) to 44 s (bands at 251 k-points) on 16 vCPUs (AMD EPYC), summing to 1.7 min.", "Together these used 3.5 vCPU-hours."]}}